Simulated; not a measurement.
{"formula": "TiW(PO4)3", "space_group": "R3c", "property": "lattice thermal conductivity", "of": {"temperature_K": 300}, "method": {"name": "harmonic phonons by finite displacements in r²SCAN+U", "program": "Our DFT code for the forces and phonopy 4.13 for the interpolation, with our own scripts for the force constants and sums", "known_error": "In our tests of r²SCAN, 11 of 136 crystals with a measured structure had an imaginary mode, and in 7 crystals whose lowest mode was at 20i to 73i cm⁻¹, VASP's lay within 9 cm⁻¹ of it."}, "notes": ["The values leave out spin–orbit coupling.", "The remaining notes are on the crystal's structure and ground state.", "The gap in r²SCAN+U may be too narrow, but a U on Mo or W can also open a gap in a crystal that is really a metal.", "The magnetic orders were compared without spin–orbit coupling, which is strong on W, and can change which is lowest.", "r²SCAN+U can choose the wrong magnetic order, or give one to a crystal that really has none.", "A U can give moments to a compound with one d electron that really has none, as it does the metal SrVO₃, and VO₂, whose ions really pair."], "caution": "Some of these results are doubtful; see the notes after them.", "structure": {"cell": {"a": 8.646, "c": 21.452}, "sites": [["Ti", "6a", 0, 0, 0.0001], ["W", "6a", 0, 0, 0.2197], ["P", "18b", 0.0035, 0.2866, 0.1098], ["O", "18b", 0.0223, 0.1931, 0.0533], ["O", "18b", 0.0278, 0.1967, 0.7716], ["O", "18b", 0.1568, 0.4665, 0.8363], ["O", "18b", 0.1662, 0.4708, 0.1163]], "relaxed_in": "r²SCAN+U (U = 1.4 eV on Ti and 3 eV on W)", "starting_structure": "a calculated one from the Materials Project"}, "values": {"conductivity_W_per_m_K": null}, "ground_state": {"method": "r²SCAN+U", "program": "our DFT code", "energy_above_hull_meV_per_atom": 7, "magnetic_order": "antiferromagnetic"}, "notes_on_the_results": {"notes": ["No conductivity was calculated, since the Boltzmann equation needs every phonon to be real.", "There are imaginary modes at 4 of the 4 wavevectors that were calculated. The lowest calculated mode is 242i cm⁻¹ at Γ. It has 98% of its kinetic energy on O. O moves furthest. So the crystal would distort at 0 K, unless zero-point motion prevents it. Heat can make such a structure stable, which harmonic phonons can't show."]}, "run_times": {"this_property": ["Our DFT code, r²SCAN+U single point, 154 runs (spin-polarised): from 36 s (34 atoms, 4×4×4 k-mesh) to 3.2 min (68 atoms, 32 k-points) on 16 vCPUs, summing to 5.2 h.", "Our DFT code, PBEsol+U single point, 2 runs (34 atoms, 3×3×3 k-mesh, spin-polarised): 28 to 34 s each on 4 vCPUs (AMD EPYC).", "Our DFT code, PBEsol+U single point (34 atoms, 108 k-points, spin-polarised): 25 s on 16 vCPUs (AMD EPYC).", "Our DFT code, PBEsol+U search for the lowest filling of the orbitals (34 atoms, 9 k-points, spin-polarised, light settings): 2.0 min on 4 vCPUs (AMD EPYC).", "Our DFT code, PBEsol+U relaxation (34 atoms, 3×3×3 k-mesh, spin-polarised, 7 steps): 28 s on 16 vCPUs (AMD EPYC).", "Our DFT code, PBEsol+U single point with band energies, 2 runs (34 atoms, 108 k-points, spin-polarised): 45 s (bands at 19 k-points) and 58 s (bands at 44 k-points) on 16 vCPUs (AMD EPYC).", "Our DFT code, PBEsol+U DFPT permittivity and Born charges with their ground state (34 atoms, 50 k-points, further k-points of its own for the field's response, spin-polarised): 4.2 min on 16 vCPUs (AMD EPYC).", "phonopy, phonon spectrum and thermal properties from given force constants (34 atoms): 8 s on 4 vCPUs (AMD EPYC).", "phonopy, phonon density of states from given force constants (34 atoms): 4 s on 4 vCPUs (AMD EPYC).", "Together these used 86 vCPU-hours."]}}